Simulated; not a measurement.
{"formula": "Sc4FePt", "space_group": "C2/c", "property": "electric field gradients and quadrupole couplings", "method": {"name": "r²SCAN", "program": "dft", "known_error": "These runs use the DFT code's usual PAW data, as the ground state did."}, "notes": ["The gradients are for atoms at rest. Vzz is the tensor's principal value of largest size. A coupling is the size of eQVzz/h, for the isotope's tabulated quadrupole moment Q (Stone, IAEA, INDC(NDS)-0833, 2021). A site's number counts its element's sites in the structure's order.", "Spin–orbit coupling is left out, which can move the gradients at and beside Pt. In our tests it moved some heavy elements' by next to nothing, and Bi's in Bi₂Se₃ by over half.", "We haven't compared a gradient at Pt with measurement, so the known error doesn't cover it.", "The gradients are those of the magnetic state, whose order, uneven filling of the orbitals or slight distortion can give a site a gradient or an asymmetry that the structure's symmetry forbids. Where it makes a site's atoms differ, the largest is given. An NQR line leaves out the hyperfine field of that order, which would split it.", "The remaining notes are on the crystal's structure and ground state.", "r²SCAN puts the magnetic metals Cr, Fe and Co too low in energy beside many of their compounds, so one that has been made can seem unstable, most of all where that element is among its competing phases.", "r²SCAN can give a metal moments that are too large, or that the real one lacks, and can choose the wrong order."], "caution": "Some of these results are doubtful; see the notes after them.", "structure": {"cell": {"a": 8.224, "b": 12.221, "c": 5.585, "beta": 119.92}, "sites": [["Sc", "8f", 0.1249, 0.1755, 0.0944], ["Sc", "8f", 0.2024, 0.4357, 0.2895], ["Fe", "4e", 0, 1.0011, 0.25], ["Pt", "4e", 0, 0.638, 0.25]], "relaxed_in": "r²SCAN", "starting_structure": "a calculated one from the Alexandria database"}, "values": {"sites": {"Sc1": {"Vzz_1e21_V_per_m2": -2.31, "asymmetry": 0.78, "isotope": "45Sc", "quadrupole_coupling_size_MHz": 12.3, "highest_NQR_line_MHz": 2.46}, "Sc2": {"Vzz_1e21_V_per_m2": -3.44, "asymmetry": 0.68, "isotope": "45Sc", "quadrupole_coupling_size_MHz": 18.3, "highest_NQR_line_MHz": 3.73}, "Fe": {"Vzz_1e21_V_per_m2": -4.4, "asymmetry": 0.1}, "Pt": {"Vzz_1e21_V_per_m2": 9.03, "asymmetry": 0.47, "Vzz_axis": "at 40° to its shortest bond (to Sc)"}}}, "ground_state": {"method": "r²SCAN", "program": "dft", "energy_above_hull_meV_per_atom": 107, "magnetic_order": "antiferromagnetic"}, "notes_on_the_results": {"notes": ["By Löwdin's projections in the DFT code, Pt's d orbitals hold 9.04 electrons, and dxy + dx²−y² − (dxz + dyz)/2 − dz² is +0.04, with z along the axis of Vzz. These counts move charge from anions to cations, so they compare only between sites with like neighbours, and to about 0.03 electron. A positive imbalance makes Vzz more positive, but uneven p orbitals, which aren't counted, often outweigh it.", "The gradient at Pt is what is left of large parts that cancel.", "At Sc1, Sc2 and Fe, a coarser mesh of k-points may change the gradient by up to a quarter, or by 0.04 × 10²¹ V/m² where it is small."]}, "run_times": {"this_property": ["r²SCAN single point with electric field gradients (24 atoms, 378 k-points, spin-polarised): 8.4 min on 16 vCPUs (Intel Xeon).", "r²SCAN single point with electric field gradients on a coarser k-mesh as a check (24 atoms, 180 k-points, spin-polarised): 2.2 min on 16 vCPUs (Intel Xeon).", "r²SCAN single point (24 atoms, 180 k-points, spin-polarised): 4.5 min on 16 vCPUs (AMD EPYC).", "Together these used 4.0 vCPU-hours."]}}